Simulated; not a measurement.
{"formula": "InCl3", "space_group": "C2/m", "property": "relaxed structure and ground state", "method": {"name": "r²SCAN", "program": "VASP 6.6.1", "in_general": "The crystal is relaxed with density functional theory in VASP, a plane-wave PAW code, using r²SCAN, a meta-GGA functional, with spin. DFT starts from a learned potential's guess (PET-MAD or PET-OMat) where that lies near the starting structure, and from the starting structure too where the guess goes far. A few collinear magnetic orders are tried wherever a moment survives, and the relaxation keeps the starting symmetry unless such an order lowers it. All this is at 0 K, for perfectly ordered crystals, without zero-point energy, spin–orbit coupling, a Hubbard U or long-range dispersion forces. VASP gives the energies, forces and stresses, and our own optimiser moves the atoms and the cell, with the stress corrected for the finite cutoff."}, "structure": {"cell": {"a": 6.481, "b": 11.214, "c": 6.523, "beta": 108.69}, "sites": [["In", "4g", 0, 0.1665, 0], ["Cl", "4i", 0.2174, 0, 0.2347], ["Cl", "8j", 0.2467, 0.1782, 0.7671]], "relaxed_in": "r²SCAN", "starting_structure": "a calculated one from the Materials Cloud three-dimensional crystals database, as copied in the data set Massive Atomic Diversity", "before_relaxation": {"space_group": "C2/m", "cell": {"a": 6.454, "b": 11.174, "c": 6.597, "beta": 108.52}, "sites": [["In", "4g", 0, 0.1666, 0], ["Cl", "4i", 0.2167, 0, 0.2319], ["Cl", "8j", 0.2466, 0.1786, 0.7694]]}}, "values": {"volume_Å3_per_atom": 28.07, "density_g_per_cm3": 3.27, "formation_energy_eV_per_atom": -1.392, "cohesive_energy_eV_per_atom": 2.95, "band_gap_eV": 4.19, "least_direct_gap_eV": 4.3, "magnetic_order": "none"}, "notes_on_the_results": {"notes": ["Relaxed InCl₃: space group C2/m, 8 atoms in the primitive cell, 28.07 Å³ per atom, 3.27 g/cm³", "Neighbours: In has 6 Cl at 2.54 Å [InCl₆ octahedron, angles 85 to 94°]. Cl1 has 2 In at 2.54 Å (95° apart). Cl2 has 2 In at 2.54 Å (95° apart). The shortest In–In distance is 3.74 Å.", "The strongest bonds, judged by their lengths, form layers, and the shortest contact between those is Cl–Cl at 3.85 Å.", "Formation energy: −1.392 eV per atom, from tetragonal In (space group I4/mmm) and Cl₂ molecules.", "Cohesive energy: 2.95 eV per atom, from free atoms. The elements' own are In 2.40, Cl 1.28. These all leave out spin–orbit coupling, which usually lowers a free atom's energy more than a bound one's, and so would probably lower the crystal's cohesive energy by up to about 0.08 eV per atom.", "Magnetism: no moments survive from a start with parallel spins.", "Band gap (r²SCAN): 4.19 eV, indirect, from the zone-boundary point k = (0, 1, 0) to Γ. The least direct gap is 4.30 eV, at Γ. Here k is in the reciprocal axes of the conventional cell."]}, "run_times": {"this_calculation": ["VASP, r²SCAN single point (8 atoms, 3×3×3 k-mesh, spin-polarised, light settings): 98 s on 4 vCPUs (AMD EPYC).", "The learned potential PET-OMat, finite-difference Hessian to precondition DFT's relaxation, 2 runs (8 atoms): 12 to 14 s each on 4 vCPUs (Intel Xeon).", "VASP, r²SCAN relaxation (8 atoms, 3×3×3 k-mesh, 3 steps): 4.2 min on 4 vCPUs (AMD EPYC).", "VASP, r²SCAN relaxation (8 atoms, 96 k-points, 3 steps): 3.7 min on 16 vCPUs (AMD EPYC).", "VASP, r²SCAN single point with band energies (8 atoms, 36 k-points, bands at 127 k-points): 6.7 min on 4 vCPUs (AMD EPYC).", "Together these used 1.8 vCPU-hours."]}}